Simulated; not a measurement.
{"formula": "EuOsRhSi2", "space_group": "I-4m2", "property": "Bader charges", "method": {"name": "r²SCAN, with Bader's analysis of the density", "program": "our DFT code", "known_error": "In our tests on over 100 crystals, our DFT code's and VASP's mean charges of an element differed by 0.01 e in the median, and by about 0.3 e at most, in perchlorates, where our DFT code's match a calculation with all the electrons."}, "notes": ["A Bader charge is not an oxidation state: in a salt it's usually smaller, and in an alloy it also counts how the atoms share the space.", "Our own script averages the atoms' charges, and gives any maximum of the density on a bond between two like atoms of a non-metal or metalloid to those atoms.", "Electrons between the atoms, as in an electride, count as an atom's unless the density has a maximum there.", "The values leave out spin–orbit coupling.", "The remaining notes are on the crystal's structure and ground state.", "r²SCAN puts Eu's filled 4f levels too high, which narrows the gap of a compound of divalent Eu or closes it, and its volume can be 5% too small. It also binds trivalent Eu too weakly, by about 0.6 eV for each Eu atom beyond its usual error, in our test against measurement.", "r²SCAN can choose the wrong magnetic order in a metal."], "values": {"mean_charges_e": {"Eu": 1.43, "Os": -1.52, "Rh": -0.96, "Si": 0.53}, "mean_basin_volumes_Å3": {"Eu": 17.7, "Os": 22.4, "Rh": 18.8, "Si": 13.7}}, "structure": {"cell": {"a": 4.153, "c": 10.015}, "sites": [["Eu", "2a", 0, 0, 0], ["Os", "2c", 0, 0.5, 0.25], ["Rh", "2d", 0, 0.5, 0.75], ["Si", "4e", 0, 0, 0.3666]], "relaxed_in": "r²SCAN", "starting_structure": "a guess, made by putting other elements into another crystal's structure, and relaxing or resizing it with learned potentials"}, "ground_state": {"method": "r²SCAN", "program": "our DFT code", "energy_above_hull_meV_per_atom": 0, "magnetic_order": "ferromagnetic"}, "run_times": {"this_property": ["Our DFT code, r²SCAN single point with Bader charges (5 atoms, 12×12×12 k-mesh, spin-polarised): 3.5 min on 4 vCPUs (Intel Xeon)."]}}